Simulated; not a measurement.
{"formula": "RbNaIn2Br6", "space_group": "R3", "property": "effective masses", "method": {"name": "r²SCAN+rVV10 without spin–orbit coupling or phonons, as the bare bands' conductivity masses, averaged over each edge's carriers at 300 K", "program": "The DFT code and BoltzTraP2 26.3.1", "known_error": "In our tests against HSE06 with spin–orbit coupling, r²SCAN's mean masses were 8% off for the electrons of 12 semiconductors and 13% off for the holes of nine, which were mostly too light."}, "notes": ["A carrier's mass is the harmonic mean over directions.", "The distance to the next band is the least at one k-point, among the states within 0.1 eV of the edge.", "Coordinates of k are in the reciprocal axes of the conventional cell.", "The remaining notes are on the crystal's structure and ground state.", "The gap of a halide in r²SCAN+rVV10 is typically 25 to 35% too narrow, by our tests."], "caution": "The crystal's structure or ground state is in some doubt; see the notes after the results.", "values": {"electron_mass_mₑ": 0.58, "electron_masses_by_direction_mₑ": {"in the ab plane": 0.52, "along c": 0.73}, "electron_density_of_states_mass_mₑ": 1.3, "effective_density_of_conduction_states_at_300_K_per_cm3": 3.6e+19, "conduction_bottom_at": "zone-boundary point k = (0.5, 0, 0.5)", "distance_to_the_next_conduction_band_eV": 2.23, "hole_mass_mₑ": 1.7, "hole_masses_by_direction_mₑ": {"in the ab plane": 1.6, "along c": 1.9}, "hole_density_of_states_mass_mₑ": 6.4, "effective_density_of_valence_states_at_300_K_per_cm3": 4.1e+20, "valence_top_at": "zone-boundary point k = (0, 0.5, 1)", "distance_to_the_next_valence_band_eV": 1.45}, "structure": {"cell": {"a": 8.004, "c": 18.543}, "sites": [["Rb", "3a", 0, 0, 0], ["Na", "3a", 0, 0, 0.4467], ["In", "3a", 0, 0, 0.2399], ["In", "3a", 0, 0, 0.7474], ["Br", "9b", 0.0397, 0.4333, -0.0043], ["Br", "9b", 0.0614, 0.6795, 0.8257]], "relaxed_in": "r²SCAN+rVV10", "starting_structure": "a calculated one from the Alexandria database"}, "ground_state": {"method": "r²SCAN+rVV10", "program": "dft", "energy_above_hull_meV_per_atom": 64, "magnetic_order": "none"}, "notes_on_the_results": {"notes": ["The remaining notes are on the crystal's structure and ground state.", "The crystal's relaxation moved far from the starting structure."]}, "run_times": {"this_property": ["r²SCAN+rVV10 single point with band energies, 2 runs (10 atoms, 3×3×3 k-mesh): 19 s (bands at 30 k-points) and 19 s (bands at 32 k-points) on 4 vCPUs (Intel Xeon).", "r²SCAN+rVV10 single point with band energies, 4 runs (10 atoms, 3×3×3 k-mesh): from 11 s (bands at 215 k-points) to 27 s (bands at 320 k-points) on 16 vCPUs, summing to 77 s.", "BoltzTraP2, band interpolation and Boltzmann transport (10 atoms, 2 bands, 503 irreducible k-points): 13 s on 4 vCPUs (AMD EPYC).", "Together these used 24 vCPU-minutes."]}}